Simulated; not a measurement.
{"formula": "La6PtTe5", "space_group": "C2/m", "property": "plasma frequency and Fermi velocity", "method": {"name": "r²SCAN+rVV10", "program": "The DFT code and BoltzTraP2 26.3.1", "known_error": "In our tests on 28 metals, its plasma frequencies missed the measured ones by 13% in the median and were mostly too high, most of all in the magnets Fe and FeSn, at 1.7 and 2.6 times the measured."}, "notes": ["BoltzTraP2 interpolated the bands from 1233 irreducible k-points. The sums over the Fermi surface are at 300 K, without spin–orbit coupling. The plasma frequency is Drude's, unscreened. All electrons are taken to have one mean free path λ, which isn't calculated. Correlations that make electrons heavier are left out."], "structure": {"cell": {"a": 7.897, "b": 13.578, "c": 7.853, "beta": 109.68}, "sites": [["La", "4i", 0.2309, 0, 0.7563], ["La", "8j", 0.2303, 0.1543, 0.2316], ["Pt", "2a", 0, 0, 0], ["Te", "2d", 0, 0.5, 0.5], ["Te", "4g", 0, 0.3354, 0], ["Te", "4h", 0, 0.1788, 0.5]], "relaxed_in": "r²SCAN+rVV10", "starting_structure": "a calculated one from the Alexandria database"}, "values": {"plasma_frequency_eV": 1.4, "rms_fermi_velocity_1e5_m_per_s": 2.34, "resistivity_times_mean_free_path_1e-16_ohm_m2": 64.9, "lowest_plasma_frequency_eV": 1.32, "highest_plasma_frequency_eV": 1.53, "resistivity_times_mean_free_path_along_best_axis_1e-16_ohm_m2": 53.7, "resistivity_times_mean_free_path_along_worst_axis_1e-16_ohm_m2": 72.8}, "ground_state": {"method": "r²SCAN+rVV10", "program": "dft", "energy_above_hull_meV_per_atom": 0, "magnetic_order": "none"}, "notes_on_the_results": {"notes": ["The plasma frequency is 1.53 eV at 16° from the normal to the bc plane, 1.33 along b and 1.32 at 16° from c, with a root mean square of 1.40. On their own k-mesh, these sums have 0.45 states per eV and atom at the Fermi level.", "The resistivity times λ is 53.7 × 10⁻¹⁶ Ω m² at 8° from [101], 72.1 along b and 72.8 at 9° from [10−1], with a harmonic mean of 64.9."]}, "run_times": {"this_property": ["r²SCAN+rVV10 single point with band energies, 7 runs (12 atoms, 5×5×5 k-mesh): from 17 s (bands at 64 k-points) to 2.3 min (bands at 1,233 k-points) on 16 vCPUs (AMD EPYC), summing to 6.1 min.", "BoltzTraP2, band interpolation and Boltzmann transport, 4 runs (12 atoms, 6 bands): from 3 s (165 irreducible k-points) to 9 s (1,233 irreducible k-points) on 4 vCPUs (AMD EPYC), summing to 20 s.", "Together these used 99 vCPU-minutes."]}}